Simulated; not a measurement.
{"formula": "CoRuZnSn", "space_group": "F-43m", "property": "optical response and colour of a metal", "method": {"name": "r²SCAN", "program": "dft", "known_error": "In our tests on 21 metals, its reflectance near 633 nm missed the measured one by 4 percentage points in the median, but by 19 to 28 in copper, TiN and AuAl₂, and in an earlier test by 38 in VN."}, "notes": ["The spectrum is that of independent particles, without local fields or spin–orbit coupling. The free electrons' damping isn't calculated, but taken as 0.1 eV. The transitions between bands are smeared by 0.1 eV, and their lifetimes, which would smooth peaks and dips, are left out.", "A reflectance is a flat surface's at normal incidence, and the colour is that of its mirror reflection in daylight. They and ε are means over polarisations. The film is free-standing and has that mean ε, and the sunlight is AM1.5G. The sphere is far smaller than the wavelength, and a value for a range is a mean over photon energy.", "These are the figures of the magnetic order that is given, and can change much with that order. The plasma energy and colour can be far off if the moments are false. Its magnetic order, with its orbitals, has less symmetry than the structure, and so adds to any difference between polarisations. Domains, or warmth, would average that part out.", "The lowest plasmon is taken as the first energy at which ε₁ rises through zero with an ε₂ under 2, or under 5 if that zero is sharp. The strongest peak of energy loss can lie far higher. Over 8 eV ε₁ often grazes zero, so the plasmon can be many eV wide, and another zero could have counted. Its energy hasn't been tested against measurement.", "The remaining notes are on the crystal's structure and ground state.", "r²SCAN puts the magnetic metals Cr, Fe and Co too low in energy beside many of their compounds, so one that has been made can seem unstable, most of all where that element is among its competing phases."], "caution": "The crystal's structure or ground state is in some doubt; see the notes after the results.", "values": {"unscreened_plasma_energy_of_free_electrons_eV": 4.62, "polarisation_of_plasmon_and_onset": "in the direction in which the crystal conducts best", "lowest_plasmon_eV": 18.87, "interband_onset_eV": null, "reflectance_percent": {"450 nm": 41, "550 nm": 54, "633 nm": 57, "650 nm": 57}, "permittivity_at_633_nm": {"ε1": -4.6, "ε2": 17}, "interband_ε2": {"0.5 eV": 24, "0.75 eV": 34, "1 eV": 28, "1.25 eV": 36, "1.5 eV": 28, "2 eV": 16, "3 eV": 7.9, "5 eV": 7.0}, "plasmonic_quality_−ε1/ε2_at_633_nm": 0.28, "colour_CIELAB": {"L*": 79, "a*": -2, "b*": 13, "C*": 13}, "sunlight_absorbed_by_an_opaque_piece_percent": 42, "daylight_through_a_10_nm_film_percent": 31, "width_of_hyperbolic_range_eV": null, "absorption_of_a_small_sphere_in_water_um2_per_um3": {"400 to 700 nm": 22, "700 to 1350 nm": 5.1}, "mean_interband_ε2_from_800_to_2500_nm": 32}, "structure": {"cell": {"a": 6.116}, "sites": [["Co", "4a", 0, 0, 0], ["Ru", "4b", 0.5, 0.5, 0.5], ["Zn", "4c", 0.25, 0.25, 0.25], ["Sn", "4d", 0.75, 0.75, 0.75]], "relaxed_in": "r²SCAN", "starting_structure": "a calculated one from the Open Quantum Materials Database"}, "ground_state": {"method": "r²SCAN", "program": "dft", "energy_above_hull_meV_per_atom": 127, "magnetic_order": "antiferromagnetic"}, "notes_on_the_results": {"notes": ["The free electrons' plasma energy is 4.62 eV (5.1 at 36° from a, 5.1 at 40° from b and 3.5 at 55° from b). The plasmon is given for light polarised in the direction in which the crystal conducts best. That polarisation's ε₁ first rises through zero at 1.09 eV, but with an ε₂ of 27 that is too damped to count as a plasmon. The lowest zero that is sharp, or has little loss, is the plasmon at 18.87 eV.", "Up to 8 eV, the mean ε₂ of the transitions between bands has local peaks of 37 at 0.7 eV, 37 at 1.3 eV and 17 at 6.9 eV. For light polarised in the direction in which the crystal conducts best, the ε₂ of the transitions between bands is already over 1 at 0.3 eV, the lowest energy that is looked at, so no onset is given. A clear window, in which it stays under 1 just above the plasmon, is looked for only where the plasmon lies under 5 eV.", "At 633 nm, by axis, ε is −11 + 16i at 55° from b, −1.2 + 17i at 45° from b and −1.2 + 17i at 35° from c. Depending on the polarisation, the reflectance runs from 52 to 67%, a contrast of 15 points.", "The absorption of a small sphere of it in water has no strong, clear peak between 0.5 and 5 eV. The sphere's plasmon needs ε₁ near −3.5 and a small ε₂.", "From 0.83 eV to 1.09 eV, ε₁ is negative for one polarisation and positive for another, and that is the widest of several such stretches. But to count as hyperbolic it has to be larger in size than ε₂ in both, and no such range is 0.05 eV wide. Within that stretch it comes nearest at 0.94 eV, where ε is −6.4 + 26i at 35° from a and 9.9 + 37i at 55° from a.", "The order of its spins splits polarisations that the structure makes alike, so its contrast between polarisations and any hyperbolic range may owe something to that order, and aren't given as values.", "The remaining notes are on the crystal's structure and ground state.", "Only some starts reach its moments, and DFT often gives such a metal moments that the real one lacks, so this one's may not be real."]}, "run_times": {"this_property": ["r²SCAN single point with independent-particle optics (8 atoms, 864 k-points, 116 bands, k·p interpolation between the k-points, spin-polarised): 59 s on 16 vCPUs (AMD EPYC)."]}}